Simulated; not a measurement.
{"formula": "YbBiCl6", "space_group": "C2", "property": "refractive index and optical absorption", "method": {"name": "r²SCAN+rVV10 by independent particles, moved to HSE06's gap, without excitons, local fields, phonons or spin–orbit coupling", "program": "dft", "known_error": "We have no test on compounds of ytterbium, and in our tests on 54 other crystals with direct gaps over 1.2 eV, it missed the refractive index measured below the gap by 3% on average."}, "notes": ["Spin–orbit coupling, which is left out, splits a partly filled f shell, and may change the gap and this spectrum markedly.", "The onsets share the error of HSE06's gap. We have no test on such magnets, and in our tests on 44 magnetic insulators of 3d metals HSE06 missed the measured gap by 0.7 eV on average.", "The remaining notes are on the crystal's structure and ground state.", "r²SCAN binds trivalent Yb too weakly, by about 0.6 eV for each Yb atom beyond its usual error, and divalent YbCl₂ by 0.4, in our tests against measurement. It also puts Yb's filled 4f levels too high, which narrows the gap of a compound of divalent Yb or closes it.", "Beside the open 4f shell of trivalent Ce, Eu or Yb, the gap in r²SCAN+rVV10 usually opens at the 4f levels, and was 4 to 8 times too narrow in our tests on five oxides.", "r²SCAN+rVV10 can choose the wrong magnetic order, or give one to a crystal that really has none."], "caution": "Some of these results are doubtful; see the notes after them.", "values": {"refractive_index_at_long_wavelengths": 1.83, "electronic_permittivity": 3.33, "refractive_index_at_589_nm": 1.88, "refractive_index_at_589_nm_by_polarisation": {"at 55° from a": 1.85, "along b": 1.88, "at 34° from c": 1.92}, "birefringence_at_long_wavelengths": 0.043, "birefringence_at_589_nm": 0.067, "abbe_number": 11, "onset_of_direct_absorption_at_1_per_μm_eV": 2.87, "onset_above_band_gap_eV": 0.0, "onset_of_direct_absorption_at_10_per_μm_eV": 2.87, "direct_absorption_at_589_nm_per_μm": 0, "efficiency_of_an_ideal_solar_cell_0.5_μm_thick_by_direct_absorption_percent": 4.5}, "structure": {"cell": {"a": 6.807, "b": 11.877, "c": 6.325, "beta": 111.14}, "sites": [["Yb", "2a", 0, 0, 0], ["Bi", "2a", 0, 0.6685, 0], ["Cl", "4c", 0.226, 0.8402, 0.2565], ["Cl", "4c", 0.2336, 0.007, 0.7524], ["Cl", "4c", 0.2529, 0.656, 0.7522]], "relaxed_in": "r²SCAN+rVV10", "starting_structure": "a guess, made by putting other elements into another crystal's structure, and relaxing or resizing it with learned potentials"}, "ground_state": {"method": "r²SCAN+rVV10", "program": "dft", "energy_above_hull_meV_per_atom": 14, "magnetic_order": "antiferromagnetic"}, "notes_on_the_results": {"notes": ["The shift to HSE06's gap, of 2.52 eV, is probably set by d or f levels. It would then be false for the other transitions, and this spectrum far from the real one.", "Every transition is moved up by 2.52 eV, which makes the least direct gap 2.87 eV, as in HSE06. That is also its band gap.", "The transition across r²SCAN+rVV10's least direct gap is forbidden or nearly so: its Kane energy 2|p|²/m is under 0.01 eV. No transition at that point up to 3.0 eV higher has a mean Kane energy of 1 eV. But absorption is strong just above that gap, so the transition across the least direct gap doesn't describe the edge.", "Up to 10 eV, the mean ε₂, smoothed by 0.1 eV, has peaks of 0.68 at 3.7 eV, 0.32 at 5.7 eV, 5.9 at 7.6 eV and 6.1 at 8.7 eV.", "Sunlight (AM1.5G) offers 2.6 mA/cm² above the band gap of 2.87 eV, of which a film 500 nm thick on a mirror, with no reflection at its front, absorbs 1.9. With only the radiative loss of a perfect absorber with that gap, a film's efficiency would be 4.5%. That is as uncertain as the absorption near the edge.", "The shift exceeds the gap that it corrects, so the strength of the absorption near the edge is uncertain. Where that absorption is strong, the index is uncertain too, even at long wavelengths. In a magnet one shift for all transitions is crude, and those within an ion's own shell, which colour many such crystals, are missing. Local fields would lower the index and the absorption most for light polarised perpendicular to its layers. In our tests on four layered semiconductors, that index less the one within the layers was 0.2 to 0.6 too high, so a large birefringence may be half the real one, and a small one many times too small or of the wrong sign. With Bi, spin–orbit coupling could lower the edge by anything from almost nothing to about 1.2 eV, and no value from this spectrum is corrected for that. If p, d or f levels of Bi form a band edge, spin–orbit coupling mixes them, which can brighten a weak or forbidden transition, though not one that parity forbids. r²SCAN+rVV10 misplaces the f levels of Yb, so the transitions from or to them are unreliable."]}, "run_times": {"this_property": ["HSE06 single point with band energies (16 atoms, 18 k-points, bands at 10 k-points, spin-polarised): 41 min on 16 vCPUs (Intel Xeon).", "r²SCAN+rVV10 single point with independent-particle optics, 2 runs (16 atoms, 96 k-points, spin-polarised): 7.6 min (1 k-point for the optics, 31 empty bands) and 38 min (94 empty bands, k·p interpolation between the k-points) on 16 vCPUs (Intel Xeon).", "Together these used 23 vCPU-hours."]}}